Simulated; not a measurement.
{"formula": "UFe4Al8", "space_group": "I4/mmm", "property": "electric field gradients and quadrupole couplings", "method": {"name": "r²SCAN", "program": "dft", "known_error": "In our tests on 74 crystals, none a known magnet or with a U, 83 quadrupole couplings lay typically 10% from the measured ones, but small ones can be far off, and in four salts with nearly degenerate d orbitals Fe's Mössbauer splittings were mostly 1.6 to 3 times too large."}, "notes": ["The gradients are for atoms at rest. Vzz is the tensor's principal value of largest size. A coupling is the size of eQVzz/h, for the isotope's tabulated quadrupole moment Q (Stone, IAEA, INDC(NDS)-0833, 2021). A site's number counts its element's sites in the structure's order.", "Spin–orbit coupling is left out, which can move the gradients at and beside U. In our tests it moved some heavy elements' by next to nothing, and Bi's in Bi₂Se₃ by over half.", "The remaining notes are on the crystal's structure and ground state.", "A partly filled 5f shell has several states in r²SCAN, and a calculation can end in one that is up to 0.1 eV per atom above the lowest, with another gap and another ranking of the magnetic orders. In our tests, r²SCAN's volumes for metals with moments on uranium ran from 4% too small to 7% too large.", "DFT can miss strong correlation in the 5f bands of uranium, so the real states at the Fermi level may be quite different.", "r²SCAN can give a metal moments that are too large, or that the real one lacks, and can choose the wrong order."], "caution": "Some of these results are doubtful; see the notes after them.", "values": {"sites": {"U": {"Vzz_1e21_V_per_m2": null}, "Fe": {"Vzz_1e21_V_per_m2": -3.46, "asymmetry": 0.07}, "Al1": {"Vzz_1e21_V_per_m2": 1.89, "asymmetry": 0.86, "Vzz_axis": "along c", "isotope": "27Al", "quadrupole_coupling_size_MHz": 6.71, "highest_NQR_line_MHz": 1.82}, "Al2": {"Vzz_1e21_V_per_m2": 2.89, "asymmetry": 0.66, "Vzz_axis": "at right angles to c", "isotope": "27Al", "quadrupole_coupling_size_MHz": 10.2, "highest_NQR_line_MHz": 2.86}}}, "structure": {"cell": {"a": 8.767, "c": 4.975}, "sites": [["U", "2a", 0, 0, 0], ["Fe", "8f", 0.25, 0.25, 0.25], ["Al", "8i", 0.3443, 0, 0], ["Al", "8j", 0.278, 0.5, 0]], "relaxed_in": "r²SCAN", "starting_structure": "a calculated one from the Materials Project"}, "ground_state": {"method": "r²SCAN", "program": "dft", "energy_above_hull_meV_per_atom": 0, "magnetic_order": "ferrimagnetic", "kind_of_order_is_decided_in_this_method": false}, "notes_on_the_results": {"notes": ["In 10²¹ V/m², Vzz comes out as +22.0 (asymmetry 0.46) at U. That isn't given as a value, since the f shell may be partly filled, and this calculation can't be relied on for which of its orbitals are filled.", "By Löwdin's projections, Al1's p orbital along the axis of Vzz holds 0.67 electrons, and the two across it 0.81 each on average; Al2's p orbital along the axis of Vzz holds 0.66 electrons, and the two across it 0.83 each on average. These counts move charge from anions to cations, so they compare only between sites with like neighbours, and to about 0.03 electron. In our tests an imbalance of under 0.2 electron followed the gradient poorly.", "At Fe, a coarser mesh of k-points may change the gradient by up to a quarter, or by 0.04 × 10²¹ V/m² where it is small.", "The gradients are those of the magnetic state, whose order, uneven filling of the orbitals or slight distortion can give a site a gradient or an asymmetry that the structure's symmetry forbids. Where it makes a site's atoms differ, the largest is given. Vzz runs from −3.46 to −2.00 at Fe. An NQR line leaves out the hyperfine field of that order, which would split it.", "Where the asymmetry is near 1, Vzz's sign and axis say little.", "The remaining notes are on the crystal's structure and ground state.", "The ground state's moments on uranium are the spins alone, without the orbital moments that spin–orbit coupling brings. The real moments on uranium, and their order, may be quite different, and in many such metals they vanish.", "The magnetic order is undecided, since most of the net moment is that of U spins, alone or in chains or layers, on which the other spins' couplings largely cancel, and no order was obtained that differs only in that these alternate.", "In its magnetic order, a distortion strains the crystal by up to 0.9% and shifts atoms by up to 0.02 Å, which is averaged out in the structure that is given."]}, "run_times": {"this_property": ["r²SCAN single point with electric field gradients, 2 runs (13 atoms, spin-polarised): 45 s (500 k-points) and 72 s (1,215 k-points) on 16 vCPUs (AMD EPYC).", "r²SCAN single point (13 atoms, 500 k-points, spin-polarised): 48 s on 16 vCPUs (AMD EPYC).", "Together these used 44 vCPU-minutes."]}}